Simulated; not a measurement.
{"material": "MoIr on 3C-SiC(110)", "family": "contacts to silicon carbide", "design": {"semiconductor": "3C-SiC", "face": "(110)", "contact": "MoIr"}, "name": "MoIr on 3C-SiC(110)", "semiconductor": "3C-SiC", "semiconductor_face": "(110)", "contact": "MoIr", "contact_structure": "relaxed from COD 1523679", "contact_space_group": "Pmma", "spin": "none, so any magnetic order is left out", "terminating_element": null, "segregated_element": null, "method": "Periodic cells of alternating semiconductor and contact, each with two interfaces and its own orientation of the contact, which takes the strain. The learned potential PET-MAD chose each cell's endings and arrangement. Our DFT code then relaxed all but the semiconductor's middle in r²SCAN (PAW, 480 eV). A barrier joins r²SCAN's Fermi level to the bulk's HSE06 band edges through the electrostatic potential in that middle, with spin–orbit coupling in the valence edge. It and the interface energy are means of the cell's two interfaces. The interface energy is against the bulk semiconductor and the strained contact, whose strain energy is the learned potential's, at the chemical potentials given, which are in the middle of any range that is left free, and against the pure element for any added atoms. That with no reservoir has each cell at the potentials that favour it least, of those that the two crystals allow. A relaxation has settled once its forces are under 0.12 eV/Å and the next step promises under 0.03 eV, or once they are under 0.35 eV/Å and two steps have gained under 0.03 eV.", "check_against_measurements": {"summary": "This method failed its comparison with measurements on such contacts. Against 8 published barriers of cleanly laid or reacted contacts on bare 6H-SiC, it was 0.39 eV off (root mean square), and 0.18 eV too high on average. Seven more, on oxygen-covered 3C-SiC, were 0.71 eV too low. Over all 15, the difference between two contacts was 0.51 eV off, which is worse than the 0.41 eV of predicting none, and had the right sign in only 12 of 23 pairs that differ by 0.2 eV or more. Most compounds, and interface energies, are unchecked. The calculated gaps are 0.11 to 0.14 eV under the measured ones in Hara's thesis (Kyoto University). So these values are this method's, and aren't known to be a real contact's.", "properties": {}}, "notes": ["every interface is clean and at 0 K; the search lets the outer 3 to 4 Å of each crystal mix, which for a reactive metal can take up most or all of the contact, as that may be only 11 Å thick", "the search is short and can miss the lowest arrangement, and the barriers have no image lowering or band bending", "the k-mesh is shifted to leave out the zone's centre, so states at a band's very edge aren't sampled; a negative barrier means that the Fermi level lies in the band, and its size is rough", "VASP supplied the band edges' small steps from the k-mesh to the true extrema, and the spin–orbit shift"], "electron_barrier_eV": 0.64, "hole_barrier_eV": 1.58, "hse06_band_gap_eV": 2.22, "interface_energy_J_per_m2": 2.29, "interface_energy_with_no_reservoir_J_per_m2": 2.51, "values_are": "means over the cells", "cells_without_a_result": 0, "barrier_standard_error_eV": 0.14, "barrier_standard_error_is": "from the 0.27 eV by which such a contact's cells usually scatter", "chemical_potentials_against_the_elements_eV": {"Si": -0.36, "C": -0.36, "Mo": -0.34, "Ir": -0.34}, "cells": [{"contact_face": "(101)", "contact_strains_percent": [5.2, -5.9], "area_angstrom2": 53.6, "formula": "C61Ir30Mo24Si64", "electron_barrier_eV": 0.67, "hole_barrier_eV": 1.55, "interface_energy_J_per_m2": 2.1, "k_mesh": [4, 4, 1], "largest_force_eV_per_angstrom": 0.106, "relaxation_settled": true, "thickest_mixed_layer_angstrom": 0.0, "contact_atoms": 54, "contact_atoms_over_3.6_angstrom_from_the_semiconductors": 35, "structure_from_the_learned_potential": {"lattice_angstrom": [[6.157, 0.0, 0.0], [0.0, 8.707, 0.0], [2.56, -0.755, 39.592]], "species": ["Mo", "Mo", "Mo", "Mo", "Mo", "Mo", "Ir", "Ir", "Ir", "Ir", "Ir", "Ir", "Si", "Si", "C", "Si", "C", "C", "Si", "Si", "C", "Si", "C", "C", "Si", "C", "Si", "C", "Si", "Si", "Si", "C", "C", "Si", "C", "Si", "C", "C", "C", "Si", "C", "Si", "Si", "Si", "C", "Si", "C", "Si", "C", "Si", "C", "Si", "C", "Si", "C", "Si", "C", "Si", "C", "Si", "C", "Si", "C", "Si", "C", "Si", "C", "Si", "C", "Si", "C", "Si", "C", "Si", "C", "Si", "C", "Si", "C", "Si", "C", "Si", "C", "Si", "C", "Si", "C", "Si", "C", "Si", "C", "Si", "C", "Si", "C", "Si", "C", "Si", "C", "Si", "C", "Si", "C", "Si", "C", "Si", "C", "C", "Si", "Si", "C", "Si", "C", "C", "Si", "Si", "C", "C", "Si", "C", "Si", "Si", "C", "C", "C", "Si", "Si", "C", "Si", "C", "Si", "Si", "C", "Si", "C", "Si", "Si", "Ir", "Ir", "Ir", "Ir", "Ir", "Ir", "Mo", "Mo", "Mo", "Mo", "Mo", "Mo", "Ir", "Ir", "Ir", "Ir", "Ir", "Ir", "Mo", "Mo", "Mo", "Mo", "Mo", "Mo", "Ir", "Ir", "Ir", "Ir", "Ir", "Ir", "Mo", "Mo", "Mo", "Mo", "Mo", "Mo", "Ir", "Ir", "Ir", "Ir", "Ir", "Ir"], "cartesian_positions_angstrom": [[4.274, 7.838, -15.132], [4.267, 4.786, -15.02], [4.266, 2.041, -14.963], [1.715, 7.824, -14.805], [1.693, 4.82, -14.714], [1.711, 2.036, -14.661], [5.982, 6.379, -13.463], [5.991, 3.509, -13.473], [6.04, 0.527, -13.198], [3.174, 6.3, -13.183], [3.139, 0.477, -13.025], [3.124, 3.346, -12.611], [1.406, 1.99, -11.655], [4.751, 1.956, -11.602], [6.149, 7.72, -11.576], [1.513, 6.615, -11.492], [3.085, 7.679, -11.446], [6.143, 3.203, -11.434], [4.65, 6.612, -11.375], [3.077, 4.324, -10.221], [1.528, 5.446, -10.039], [0.001, 4.354, -10.01], [1.538, 1.075, -9.991], [4.625, 5.429, -9.981], [0.0, 0.012, -9.973], [4.618, 1.064, -9.953], [3.077, 0.022, -9.948], [3.076, 3.283, -8.557], [1.54, 2.197, -8.485], [1.546, 6.516, -8.469], [4.617, 2.199, -8.472], [0.001, 7.602, -8.466], [0.002, 3.276, -8.462], [4.61, 6.519, -8.442], [3.076, 7.609, -8.44], [3.078, 4.349, -6.969], [1.541, 1.099, -6.937], [1.54, 5.436, -6.931], [4.616, 1.098, -6.93], [0.0, 0.005, -6.93], [4.617, 5.434, -6.917], [0.001, 4.35, -6.922], [3.078, 0.005, -6.918], [4.616, 6.53, -5.385], [3.078, 3.267, -5.407], [4.617, 2.179, -5.389], [3.078, 7.619, -5.383], [1.541, 6.528, -5.391], [6.157, 3.265, -5.384], [1.54, 2.179, -5.392], [6.158, 7.619, -5.392], [0.0, 0.0, -3.848], [4.618, 5.442, -3.848], [0.0, 4.354, -3.848], [4.618, 1.088, -3.848], [3.079, 0.0, -3.848], [1.539, 5.442, -3.848], [3.079, 4.354, -3.848], [1.539, 1.088, -3.848], [1.539, 2.177, -2.309], [0.0, 7.619, -2.309], [1.539, 6.531, -2.309], [0.0, 3.265, -2.309], [4.618, 2.177, -2.309], [3.079, 7.619, -2.309], [4.618, 6.531, -2.309], [3.079, 3.265, -2.309], [3.079, 4.354, -0.77], [1.539, 1.088, -0.77], [3.079, 0.0, -0.77], [1.539, 5.442, -0.77], [6.157, 4.354, -0.77], [4.618, 1.088, -0.77], [6.157, 0.0, -0.77], [4.618, 5.442, -0.77], [4.618, 6.531, 0.77], [3.079, 3.265, 0.77], [4.618, 2.177, 0.77], [3.079, 7.619, 0.77], [1.539, 6.531, 0.77], [0.0, 3.265, 0.77], [1.539, 2.177, 0.77], [0.0, 7.619, 0.77], [0.0, 0.0, 2.309], [4.618, 5.442, 2.309], [0.0, 4.354, 2.309], [4.618, 1.088, 2.309], [3.079, 0.0, 2.309], [1.539, 5.442, 2.309], [3.079, 4.354, 2.309], [1.539, 1.088, 2.309], [1.539, 2.177, 3.848], [0.0, 7.619, 3.848], [1.539, 6.531, 3.848], [0.0, 3.265, 3.848], [4.618, 2.177, 3.848], [3.079, 7.619, 3.848], [4.618, 6.531, 3.848], [3.079, 3.265, 3.848], [3.078, 4.354, 5.392], [1.54, 1.088, 5.392], [3.076, -0.003, 5.394], [1.541, 5.443, 5.404], [0.002, 4.355, 5.386], [4.617, 1.087, 5.388], [0.002, -0.002, 5.384], [4.617, 5.44, 5.381], [0.0, 7.607, 6.908], [4.612, 6.525, 6.918], [4.618, 2.18, 6.926], [0.004, 3.27, 6.92], [1.544, 2.183, 6.935], [3.074, 7.615, 6.937], [3.079, 3.272, 6.938], [1.541, 6.522, 6.967], [0.011, -0.011, 8.427], [4.613, 5.446, 8.451], [4.618, 1.068, 8.454], [6.155, 4.373, 8.454], [1.545, 1.074, 8.474], [3.079, -0.011, 8.481], [3.07, 4.356, 8.492], [1.542, 5.451, 8.55], [6.12, 3.243, 9.924], [0.03, 7.629, 9.96], [4.598, 2.163, 9.972], [4.658, 6.543, 9.985], [3.053, 3.214, 10.014], [1.471, 2.174, 10.034], [3.118, 7.616, 10.033], [1.558, 6.505, 10.203], [0.127, 0.207, 11.287], [4.656, 5.386, 11.392], [6.042, 4.14, 11.557], [4.659, 1.162, 11.561], [3.27, 8.562, 11.627], [3.238, 4.195, 11.627], [1.513, 5.55, 12.553], [1.525, 2.635, 12.894], [1.484, 8.485, 13.069], [4.805, 2.669, 13.157], [4.928, 8.501, 13.404], [4.885, 5.672, 13.412], [2.983, 4.179, 14.55], [3.028, 6.974, 14.608], [2.987, 1.239, 14.661], [0.443, 4.16, 14.872], [0.456, 6.927, 14.943], [0.44, 1.306, 15.025], [4.732, 8.459, 16.157], [4.701, 2.735, 16.156], [4.71, 5.566, 16.248], [2.076, 8.476, 16.696], [2.078, 2.718, 16.686], [2.076, 5.572, 16.703], [0.166, 1.237, 17.838], [0.154, 4.13, 17.856], [0.161, 7.032, 17.866], [3.779, 1.224, 18.31], [3.775, 4.126, 18.358], [3.774, 7.043, 18.354], [1.863, 8.492, 19.492], [1.86, 2.679, 19.486], [1.864, 5.588, 19.5], [5.408, 8.488, 19.99], [5.408, 2.676, 19.988], [5.411, 5.591, 19.999], [3.497, 1.221, 21.125], [3.501, 4.138, 21.148], [3.496, 7.031, 21.175], [0.965, 1.229, 21.632], [0.958, 4.132, 21.624], [0.95, 7.044, 21.654], [5.193, 8.536, 22.79], [5.2, 2.672, 22.785], [5.195, 5.573, 22.782], [2.557, 8.538, 23.348], [2.562, 2.659, 23.231], [2.544, 5.549, 23.342]]}, "structure_relaxed_in_r2scan": {"lattice_angstrom": [[6.157, 0.0, 0.0], [0.0, 8.707, 0.0], [2.54, -0.72, 39.559]], "species": ["Mo", "Mo", "Mo", "Mo", "Mo", "Mo", "Ir", "Ir", "Ir", "Ir", "Ir", "Ir", "Si", "Si", "C", "Si", "C", "C", "Si", "Si", "C", "Si", "C", "C", "Si", "C", "Si", "C", "Si", "Si", "Si", "C", "C", "Si", "C", "Si", "C", "C", "C", "Si", "C", "Si", "Si", "Si", "C", "Si", "C", "Si", "C", "Si", "C", "Si", "C", "Si", "C", "Si", "C", "Si", "C", "Si", "C", "Si", "C", "Si", "C", "Si", "C", "Si", "C", "Si", "C", "Si", "C", "Si", "C", "Si", "C", "Si", "C", "Si", "C", "Si", "C", "Si", "C", "Si", "C", "Si", "C", "Si", "C", "Si", "C", "Si", "C", "Si", "C", "Si", "C", "Si", "C", "Si", "C", "Si", "C", "Si", "C", "C", "Si", "Si", "C", "Si", "C", "C", "Si", "Si", "C", "C", "Si", "C", "Si", "Si", "C", "C", "C", "Si", "Si", "C", "Si", "C", "Si", "Si", "C", "Si", "C", "Si", "Si", "Ir", "Ir", "Ir", "Ir", "Ir", "Ir", "Mo", "Mo", "Mo", "Mo", "Mo", "Mo", "Ir", "Ir", "Ir", "Ir", "Ir", "Ir", "Mo", "Mo", "Mo", "Mo", "Mo", "Mo", "Ir", "Ir", "Ir", "Ir", "Ir", "Ir", "Mo", "Mo", "Mo", "Mo", "Mo", "Mo", "Ir", "Ir", "Ir", "Ir", "Ir", "Ir"], "cartesian_positions_angstrom": [[4.298, 7.805, -15.065], [4.306, 4.78, -14.974], [4.291, 1.955, -14.927], [1.754, 7.835, -14.829], [1.73, 4.754, -14.73], [1.734, 1.973, -14.664], [6.09, 6.344, -13.397], [6.018, 3.455, -13.473], [6.091, 0.51, -13.179], [3.13, 6.228, -13.166], [3.117, 0.444, -13.062], [3.107, 3.334, -12.592], [1.39, 1.994, -11.66], [4.758, 1.959, -11.622], [6.146, 7.718, -11.631], [1.514, 6.623, -11.449], [3.082, 7.688, -11.474], [6.136, 3.205, -11.419], [4.638, 6.622, -11.386], [3.077, 4.333, -10.212], [1.529, 5.451, -10.016], [-0.003, 4.364, -10.01], [1.533, 1.066, -9.995], [4.623, 5.445, -9.985], [-0.003, 0.003, -9.974], [4.616, 1.055, -9.967], [3.074, 0.014, -9.946], [3.076, 3.278, -8.557], [1.537, 2.192, -8.488], [1.544, 6.517, -8.453], [4.616, 2.193, -8.48], [-0.0, 7.601, -8.464], [-0.001, 3.277, -8.464], [4.608, 6.521, -8.438], [3.074, 7.61, -8.435], [3.077, 4.345, -6.969], [1.54, 1.098, -6.936], [1.539, 5.433, -6.925], [4.615, 1.098, -6.931], [-0.001, 0.008, -6.929], [4.615, 5.433, -6.918], [-0.001, 4.348, -6.923], [3.076, 0.006, -6.914], [4.615, 6.528, -5.385], [3.078, 3.267, -5.406], [4.617, 2.178, -5.389], [3.078, 7.62, -5.382], [1.541, 6.528, -5.388], [6.156, 3.265, -5.384], [1.539, 2.178, -5.391], [6.157, 7.619, -5.392], [0.0, 0.0, -3.848], [4.618, 5.442, -3.848], [0.0, 4.354, -3.848], [4.618, 1.088, -3.848], [3.079, 0.0, -3.848], [1.539, 5.442, -3.848], [3.079, 4.354, -3.848], [1.539, 1.088, -3.848], [1.539, 2.177, -2.309], [0.0, 7.619, -2.309], [1.539, 6.531, -2.309], [0.0, 3.265, -2.309], [4.618, 2.177, -2.309], [3.079, 7.619, -2.309], [4.618, 6.531, -2.309], [3.079, 3.265, -2.309], [3.079, 4.354, -0.77], [1.539, 1.088, -0.77], [3.079, 0.0, -0.77], [1.539, 5.442, -0.77], [6.157, 4.354, -0.77], [4.618, 1.088, -0.77], [6.157, 0.0, -0.77], [4.618, 5.442, -0.77], [4.618, 6.531, 0.77], [3.079, 3.265, 0.77], [4.618, 2.177, 0.77], [3.079, 7.619, 0.77], [1.539, 6.531, 0.77], [0.0, 3.265, 0.77], [1.539, 2.177, 0.77], [0.0, 7.619, 0.77], [0.0, 0.0, 2.309], [4.618, 5.442, 2.309], [0.0, 4.354, 2.309], [4.618, 1.088, 2.309], [3.079, 0.0, 2.309], [1.539, 5.442, 2.309], [3.079, 4.354, 2.309], [1.539, 1.088, 2.309], [1.539, 2.177, 3.848], [0.0, 7.619, 3.848], [1.539, 6.531, 3.848], [0.0, 3.265, 3.848], [4.618, 2.177, 3.848], [3.079, 7.619, 3.848], [4.618, 6.531, 3.848], [3.079, 3.265, 3.848], [3.078, 4.354, 5.391], [1.541, 1.091, 5.397], [3.077, -0.001, 5.392], [1.542, 5.444, 5.403], [0.003, 4.354, 5.386], [4.619, 1.088, 5.39], [0.004, -0.0, 5.381], [4.618, 5.441, 5.382], [0.004, 7.612, 6.906], [4.615, 6.531, 6.914], [4.62, 2.181, 6.928], [0.005, 3.269, 6.923], [1.546, 2.184, 6.941], [3.077, 7.618, 6.936], [3.082, 3.272, 6.938], [1.544, 6.525, 6.963], [0.014, -0.009, 8.422], [4.619, 5.454, 8.446], [4.622, 1.07, 8.46], [6.157, 4.374, 8.452], [1.548, 1.08, 8.494], [3.083, -0.009, 8.478], [3.078, 4.364, 8.482], [1.545, 5.451, 8.541], [6.123, 3.252, 9.927], [0.025, 7.623, 9.944], [4.608, 2.167, 9.976], [4.652, 6.539, 9.983], [3.079, 3.236, 10.006], [1.496, 2.218, 10.042], [3.114, 7.613, 10.024], [1.557, 6.503, 10.19], [0.076, 0.123, 11.322], [4.669, 5.377, 11.381], [6.046, 4.13, 11.579], [4.646, 1.166, 11.603], [3.228, 8.552, 11.619], [3.252, 4.181, 11.648], [1.525, 5.545, 12.56], [1.513, 2.628, 12.887], [1.446, 8.482, 13.077], [4.772, 2.668, 13.134], [4.868, 8.508, 13.367], [4.849, 5.639, 13.411], [2.964, 4.143, 14.534], [3.012, 6.98, 14.608], [2.962, 1.266, 14.668], [0.427, 4.143, 14.859], [0.422, 6.935, 14.918], [0.418, 1.324, 14.969], [4.733, 8.465, 16.155], [4.688, 2.724, 16.175], [4.688, 5.56, 16.25], [2.066, 8.479, 16.656], [2.054, 2.716, 16.652], [2.049, 5.565, 16.65], [0.148, 1.234, 17.872], [0.14, 4.125, 17.86], [0.149, 7.046, 17.863], [3.775, 1.228, 18.278], [3.771, 4.121, 18.31], [3.778, 7.04, 18.297], [1.872, 8.477, 19.488], [1.861, 2.683, 19.492], [1.868, 5.586, 19.489], [5.396, 8.482, 19.962], [5.394, 2.68, 19.972], [5.396, 5.582, 19.961], [3.492, 1.231, 21.139], [3.49, 4.136, 21.171], [3.487, 7.019, 21.192], [0.974, 1.203, 21.572], [0.965, 4.166, 21.59], [0.969, 7.03, 21.59], [5.207, 8.534, 22.789], [5.229, 2.661, 22.787], [5.21, 5.574, 22.798], [2.55, 8.528, 23.309], [2.55, 2.657, 23.211], [2.545, 5.555, 23.331]]}}, {"contact_face": "(100)", "contact_strains_percent": [4.9, -3.8], "area_angstrom2": 67.0, "formula": "C62Ir30Mo30Si66", "electron_barrier_eV": 0.58, "hole_barrier_eV": 1.64, "interface_energy_J_per_m2": 2.57, "k_mesh": [4, 4, 1], "largest_force_eV_per_angstrom": 0.266, "relaxation_settled": true, "thickest_mixed_layer_angstrom": 0.0, "contact_atoms": 60, "contact_atoms_over_3.6_angstrom_from_the_semiconductors": 40, "structure_from_the_learned_potential": {"lattice_angstrom": [[-6.157, 4.354, 0.0], [-3.079, -8.707, 0.0], [0.859, -5.549, 33.603]], "species": ["Mo", "Mo", "Ir", "Ir", "Ir", "Ir", "Mo", "Mo", "Ir", "Mo", "Ir", "Mo", "Mo", "Mo", "Ir", "Ir", "Mo", "Mo", "Ir", "Ir", "Si", "Si", "Si", "C", "C", "Si", "Si", "C", "C", "Si", "Si", "Si", "C", "Si", "C", "C", "C", "Si", "C", "Si", "C", "C", "C", "Si", "Si", "Si", "Si", "C", "C", "Si", "Si", "C", "Si", "C", "Si", "C", "Si", "C", "Si", "C", "Si", "C", "Si", "C", "Si", "C", "Si", "C", "Si", "C", "Si", "C", "Si", "C", "Si", "C", "Si", "C", "Si", "C", "Si", "C", "Si", "C", "Si", "C", "Si", "C", "Si", "C", "Si", "C", "Si", "C", "Si", "C", "Si", "C", "Si", "C", "Si", "C", "Si", "C", "Si", "C", "Si", "C", "Si", "C", "Si", "C", "Si", "C", "Si", "C", "Si", "C", "Si", "C", "Si", "C", "Si", "C", "Si", "C", "Si", "C", "Si", "C", "C", "C", "Si", "Si", "C", "Si", "Si", "C", "C", "Si", "Si", "Si", "C", "Si", "Si", "C", "Si", "C", "Ir", "Ir", "Ir", "Mo", "Mo", "Mo", "Mo", "Mo", "Ir", "Ir", "Ir", "Mo", "Ir", "Mo", "Ir", "Mo", "Ir", "Mo", "Ir", "Mo", "Mo", "Mo", "Mo", "Mo", "Mo", "Ir", "Ir", "Ir", "Ir", "Ir", "Mo", "Mo", "Mo", "Mo", "Mo", "Ir", "Ir", "Ir", "Ir", "Ir"], "cartesian_positions_angstrom": [[-4.549, -2.819, -14.392], [-3.943, -5.49, -14.37], [-7.37, -1.959, -14.362], [-1.776, -3.685, -14.364], [-6.687, -4.604, -14.335], [-2.397, -1.104, -14.317], [-3.275, -8.056, -14.304], [-5.147, -0.234, -14.276], [-3.015, 1.501, -14.294], [-5.772, 2.338, -14.234], [-3.446, -4.004, -12.306], [-6.151, -3.071, -12.318], [-6.832, -0.37, -12.211], [-1.77, 0.434, -12.188], [-8.337, -4.849, -12.129], [-4.591, 1.275, -12.072], [-5.493, -5.747, -12.137], [-1.245, -2.213, -12.076], [-3.925, -1.329, -12.0], [-2.492, -6.525, -11.744], [-4.537, -3.01, -10.466], [-2.702, -4.679, -10.152], [-6.552, -4.465, -10.142], [-1.643, 1.089, -10.074], [-1.369, -3.374, -10.079], [-3.165, -0.059, -10.016], [-0.09, 0.029, -9.997], [-7.874, -3.162, -9.954], [-4.569, 1.097, -9.916], [-5.988, -0.005, -9.867], [-4.658, -6.505, -8.573], [-1.506, -2.24, -8.544], [-6.187, -5.386, -8.51], [-4.63, 2.203, -8.478], [-6.186, 3.259, -8.483], [-3.092, -5.441, -8.48], [-3.032, -1.13, -8.456], [-7.706, -2.172, -8.418], [-6.133, -1.137, -8.396], [-4.578, -2.16, -8.335], [-4.627, -7.586, -6.978], [-1.534, -3.281, -6.951], [-4.61, 1.094, -6.934], [-3.102, -8.702, -6.944], [-3.072, -4.361, -6.937], [-3.061, 0.006, -6.941], [-6.168, -4.347, -6.932], [-7.705, -3.274, -6.911], [-4.612, -3.291, -6.886], [-6.145, 0.002, -6.896], [-4.612, -2.174, -5.367], [-6.159, -5.442, -5.398], [-4.619, 2.179, -5.391], [-6.155, -1.095, -5.374], [-1.54, -2.18, -5.402], [-3.076, -5.444, -5.394], [-4.619, -6.529, -5.404], [-3.075, -1.084, -5.395], [-7.699, -2.18, -5.378], [-6.164, 3.269, -5.4], [-3.079, 0.0, -3.848], [-4.618, -3.265, -3.848], [-6.157, -4.354, -3.848], [-4.618, 1.088, -3.848], [0.0, 0.0, -3.848], [-1.539, -3.265, -3.848], [-3.079, -4.354, -3.848], [-1.539, 1.088, -3.848], [-6.157, 0.0, -3.848], [-7.696, -3.265, -3.848], [-4.618, -6.531, -2.309], [-3.079, -1.088, -2.309], [-4.618, -2.177, -2.309], [-6.157, -5.442, -2.309], [-7.696, -2.177, -2.309], [-6.157, 3.265, -2.309], [-1.539, -2.177, -2.309], [-3.079, -5.442, -2.309], [-4.618, 2.177, -2.309], [-6.157, -1.088, -2.309], [-3.079, -4.354, -0.77], [-1.539, 1.088, -0.77], [-3.079, 0.0, -0.77], [-4.618, -3.265, -0.77], [-6.157, 0.0, -0.77], [-7.696, -3.265, -0.77], [0.0, 0.0, -0.77], [-1.539, -3.265, -0.77], [-6.157, -4.354, -0.77], [-4.618, 1.088, -0.77], [-1.539, -2.177, 0.77], [-3.079, -5.442, 0.77], [-4.618, -6.531, 0.77], [-3.079, -1.088, 0.77], [-4.618, 2.177, 0.77], [-6.157, -1.088, 0.77], [-7.696, -2.177, 0.77], [-6.157, 3.265, 0.77], [-4.618, -2.177, 0.77], [-6.157, -5.442, 0.77], [0.0, 0.0, 2.309], [-1.539, -3.265, 2.309], [-3.079, -4.354, 2.309], [-1.539, 1.088, 2.309], [-6.157, -4.354, 2.309], [-4.618, 1.088, 2.309], [-6.157, 0.0, 2.309], [-7.696, -3.265, 2.309], [-3.079, 0.0, 2.309], [-4.618, -3.265, 2.309], [-7.696, -2.177, 3.848], [-6.157, 3.265, 3.848], [-1.539, -2.177, 3.848], [-3.079, -5.442, 3.848], [-4.618, -2.177, 3.848], [-6.157, -5.442, 3.848], [-4.618, 2.177, 3.848], [-6.157, -1.088, 3.848], [-4.618, -6.531, 3.848], [-3.079, -1.088, 3.848], [-6.189, -0.011, 5.382], [-7.682, -3.274, 5.374], [0.027, -0.009, 5.367], [-1.541, -3.244, 5.359], [-3.06, -0.01, 5.406], [-4.638, -3.222, 5.413], [-6.151, -4.372, 5.405], [-4.628, 1.046, 5.434], [-3.096, -4.316, 5.382], [-1.519, 1.063, 5.382], [-3.098, -5.427, 6.884], [-6.152, -5.586, 6.905], [-1.43, -2.184, 6.912], [-4.561, -6.591, 6.938], [-6.061, 3.309, 6.923], [-7.766, -2.22, 6.948], [-4.676, -2.077, 6.975], [-6.285, -1.044, 6.974], [-3.028, -1.098, 6.988], [-4.654, 2.094, 7.026], [-6.736, 0.329, 8.296], [-8.708, -4.09, 8.294], [-4.76, -3.224, 8.343], [-5.912, -4.643, 8.47], [-3.397, -4.482, 8.482], [-4.325, -7.598, 8.495], [-2.652, -0.156, 8.583], [-5.063, 1.182, 8.741], [-2.003, -4.044, 10.293], [-3.586, 1.193, 10.316], [-7.207, -4.871, 10.33], [-4.394, -5.91, 10.357], [-6.175, 2.068, 10.428], [-5.529, -0.636, 10.47], [-4.919, -3.173, 10.507], [-0.714, 0.318, 10.495], [-7.686, -2.284, 10.491], [-2.789, -1.462, 10.506], [-3.783, -4.322, 12.572], [-6.001, -6.023, 12.539], [-5.091, 0.92, 12.579], [-6.616, -3.449, 12.589], [-3.233, -6.925, 12.614], [-7.208, -0.819, 12.605], [-5.662, 3.525, 12.628], [-2.337, 0.055, 12.614], [-4.455, -1.704, 12.647], [-1.662, -2.59, 12.681], [-0.636, 0.307, 14.827], [-4.331, -5.785, 14.824], [-6.165, 2.042, 14.838], [-4.928, -3.185, 14.837], [-5.552, -0.572, 14.856], [-7.064, -4.922, 14.844], [-7.677, -2.308, 14.837], [-3.384, 1.184, 14.818], [-2.158, -4.06, 14.854], [-2.771, -1.436, 14.854], [-6.594, -3.43, 17.029], [-7.203, -0.83, 17.074], [-5.972, -6.042, 17.046], [-1.672, -2.578, 17.042], [-2.3, 0.051, 17.053], [-5.697, 3.527, 17.039], [-3.224, -6.906, 17.014], [-5.061, 0.915, 17.028], [-3.853, -4.309, 17.067], [-4.472, -1.706, 17.069]]}, "structure_relaxed_in_r2scan": {"lattice_angstrom": [[-6.157, 4.354, 0.0], [-3.079, -8.707, 0.0], [0.845, -5.524, 33.567]], "species": ["Mo", "Mo", "Ir", "Ir", "Ir", "Ir", "Mo", "Mo", "Ir", "Mo", "Ir", "Mo", "Mo", "Mo", "Ir", "Ir", "Mo", "Mo", "Ir", "Ir", "Si", "Si", "Si", "C", "C", "Si", "Si", "C", "C", "Si", "Si", "Si", "C", "Si", "C", "C", "C", "Si", "C", "Si", "C", "C", "C", "Si", "Si", "Si", "Si", "C", "C", "Si", "Si", "C", "Si", "C", "Si", "C", "Si", "C", "Si", "C", "Si", "C", "Si", "C", "Si", "C", "Si", "C", "Si", "C", "Si", "C", "Si", "C", "Si", "C", "Si", "C", "Si", "C", "Si", "C", "Si", "C", "Si", "C", "Si", "C", "Si", "C", "Si", "C", "Si", "C", "Si", "C", "Si", "C", "Si", "C", "Si", "C", "Si", "C", "Si", "C", "Si", "C", "Si", "C", "Si", "C", "Si", "C", "Si", "C", "Si", "C", "Si", "C", "Si", "C", "Si", "C", "Si", "C", "Si", "C", "Si", "C", "C", "C", "Si", "Si", "C", "Si", "Si", "C", "C", "Si", "Si", "Si", "C", "Si", "Si", "C", "Si", "C", "Ir", "Ir", "Ir", "Mo", "Mo", "Mo", "Mo", "Mo", "Ir", "Ir", "Ir", "Mo", "Ir", "Mo", "Ir", "Mo", "Ir", "Mo", "Ir", "Mo", "Mo", "Mo", "Mo", "Mo", "Mo", "Ir", "Ir", "Ir", "Ir", "Ir", "Mo", "Mo", "Mo", "Mo", "Mo", "Ir", "Ir", "Ir", "Ir", "Ir"], "cartesian_positions_angstrom": [[-4.534, -2.861, -14.379], [-3.93, -5.535, -14.343], [-7.342, -1.999, -14.338], [-1.735, -3.722, -14.331], [-6.672, -4.635, -14.338], [-2.366, -1.14, -14.305], [-3.269, -8.105, -14.304], [-5.147, -0.271, -14.264], [-2.994, 1.46, -14.31], [-5.772, 2.325, -14.268], [-3.449, -4.059, -12.278], [-6.151, -3.133, -12.313], [-6.84, -0.444, -12.206], [-1.803, 0.406, -12.186], [-8.365, -4.896, -12.12], [-4.614, 1.236, -12.082], [-5.544, -5.784, -12.174], [-1.247, -2.241, -12.092], [-3.925, -1.368, -11.996], [-2.497, -6.566, -11.739], [-4.528, -3.004, -10.465], [-2.698, -4.678, -10.131], [-6.548, -4.442, -10.144], [-1.634, 1.075, -10.085], [-1.386, -3.352, -10.076], [-3.18, -0.075, -10.015], [-0.08, 0.024, -10.002], [-7.879, -3.159, -9.931], [-4.563, 1.094, -9.907], [-5.984, 0.015, -9.893], [-4.661, -6.516, -8.576], [-1.508, -2.232, -8.523], [-6.185, -5.381, -8.519], [-4.629, 2.206, -8.479], [-6.183, 3.258, -8.478], [-3.096, -5.44, -8.468], [-3.033, -1.128, -8.444], [-7.707, -2.165, -8.411], [-6.137, -1.126, -8.411], [-4.582, -2.158, -8.336], [-4.628, -7.584, -6.974], [-1.535, -3.283, -6.944], [-4.61, 1.096, -6.933], [-3.102, -8.699, -6.947], [-3.078, -4.358, -6.93], [-3.059, 0.009, -6.937], [-6.169, -4.341, -6.936], [-7.707, -3.27, -6.907], [-4.615, -3.285, -6.88], [-6.147, 0.007, -6.905], [-4.614, -2.171, -5.366], [-6.16, -5.441, -5.399], [-4.619, 2.18, -5.392], [-6.155, -1.091, -5.377], [-1.54, -2.179, -5.4], [-3.077, -5.444, -5.389], [-4.619, -6.527, -5.405], [-3.075, -1.084, -5.39], [-7.699, -2.177, -5.377], [-6.164, 3.27, -5.399], [-3.079, 0.0, -3.848], [-4.618, -3.265, -3.848], [-6.157, -4.354, -3.848], [-4.618, 1.088, -3.848], [0.0, 0.0, -3.848], [-1.539, -3.265, -3.848], [-3.079, -4.354, -3.848], [-1.539, 1.088, -3.848], [-6.157, 0.0, -3.848], [-7.696, -3.265, -3.848], [-4.618, -6.531, -2.309], [-3.079, -1.088, -2.309], [-4.618, -2.177, -2.309], [-6.157, -5.442, -2.309], [-7.696, -2.177, -2.309], [-6.157, 3.265, -2.309], [-1.539, -2.177, -2.309], [-3.079, -5.442, -2.309], [-4.618, 2.177, -2.309], [-6.157, -1.088, -2.309], [-3.079, -4.354, -0.77], [-1.539, 1.088, -0.77], [-3.079, 0.0, -0.77], [-4.618, -3.265, -0.77], [-6.157, 0.0, -0.77], [-7.696, -3.265, -0.77], [0.0, 0.0, -0.77], [-1.539, -3.265, -0.77], [-6.157, -4.354, -0.77], [-4.618, 1.088, -0.77], [-1.539, -2.177, 0.77], [-3.079, -5.442, 0.77], [-4.618, -6.531, 0.77], [-3.079, -1.088, 0.77], [-4.618, 2.177, 0.77], [-6.157, -1.088, 0.77], [-7.696, -2.177, 0.77], [-6.157, 3.265, 0.77], [-4.618, -2.177, 0.77], [-6.157, -5.442, 0.77], [0.0, 0.0, 2.309], [-1.539, -3.265, 2.309], [-3.079, -4.354, 2.309], [-1.539, 1.088, 2.309], [-6.157, -4.354, 2.309], [-4.618, 1.088, 2.309], [-6.157, 0.0, 2.309], [-7.696, -3.265, 2.309], [-3.079, 0.0, 2.309], [-4.618, -3.265, 2.309], [-7.696, -2.177, 3.848], [-6.157, 3.265, 3.848], [-1.539, -2.177, 3.848], [-3.079, -5.442, 3.848], [-4.618, -2.177, 3.848], [-6.157, -5.442, 3.848], [-4.618, 2.177, 3.848], [-6.157, -1.088, 3.848], [-4.618, -6.531, 3.848], [-3.079, -1.088, 3.848], [-6.186, -0.009, 5.376], [-7.682, -3.276, 5.368], [0.028, -0.006, 5.368], [-1.536, -3.243, 5.35], [-3.059, -0.011, 5.409], [-4.636, -3.221, 5.412], [-6.147, -4.372, 5.409], [-4.624, 1.05, 5.435], [-3.092, -4.311, 5.384], [-1.517, 1.065, 5.387], [-3.096, -5.418, 6.888], [-6.143, -5.575, 6.916], [-1.416, -2.184, 6.908], [-4.558, -6.59, 6.946], [-6.052, 3.326, 6.93], [-7.761, -2.2, 6.917], [-4.676, -2.083, 6.981], [-6.275, -1.043, 6.96], [-3.024, -1.101, 6.989], [-4.643, 2.106, 7.026], [-6.693, 0.343, 8.274], [-8.676, -4.087, 8.314], [-4.771, -3.22, 8.354], [-5.885, -4.67, 8.502], [-3.412, -4.488, 8.497], [-4.32, -7.597, 8.527], [-2.641, -0.186, 8.592], [-5.049, 1.211, 8.739], [-1.965, -4.057, 10.258], [-3.549, 1.192, 10.293], [-7.23, -4.872, 10.332], [-4.383, -5.927, 10.366], [-6.158, 2.037, 10.446], [-5.535, -0.6, 10.464], [-4.89, -3.182, 10.52], [-0.71, 0.316, 10.511], [-7.706, -2.291, 10.517], [-2.797, -1.492, 10.499], [-3.841, -4.332, 12.597], [-6.001, -6.023, 12.542], [-5.099, 0.916, 12.576], [-6.623, -3.453, 12.583], [-3.255, -6.919, 12.6], [-7.206, -0.816, 12.598], [-5.707, 3.516, 12.649], [-2.341, 0.046, 12.591], [-4.483, -1.706, 12.636], [-1.67, -2.59, 12.647], [-0.637, 0.303, 14.854], [-4.359, -5.797, 14.859], [-6.187, 2.042, 14.836], [-4.95, -3.192, 14.842], [-5.568, -0.566, 14.859], [-7.058, -4.925, 14.808], [-7.683, -2.308, 14.816], [-3.392, 1.178, 14.783], [-2.159, -4.059, 14.802], [-2.76, -1.44, 14.819], [-6.58, -3.431, 17.004], [-7.196, -0.831, 17.021], [-5.977, -6.047, 17.012], [-1.668, -2.566, 17.007], [-2.299, 0.054, 16.998], [-5.688, 3.521, 17.039], [-3.222, -6.914, 17.039], [-5.071, 0.909, 17.028], [-3.865, -4.315, 17.055], [-4.47, -1.706, 17.048]]}}, {"contact_face": "(102)", "contact_strains_percent": [2.9, -6.4], "area_angstrom2": 53.6, "formula": "C52Ir24Mo24Si57", "electron_barrier_eV": 0.41, "hole_barrier_eV": 1.82, "interface_energy_J_per_m2": 2.42, "rough_electron_barriers_at_the_semiconductors_upper_and_lower_faces_from_the_field_in_its_middle_eV": [0.59, 0.22], "k_mesh": [6, 4, 1], "largest_force_eV_per_angstrom": 0.2, "relaxation_settled": true, "thickest_mixed_layer_angstrom": 0.0, "contact_atoms": 48, "contact_atoms_over_3.6_angstrom_from_the_semiconductors": 30, "structure_from_the_learned_potential": {"lattice_angstrom": [[3.079, 4.354, 0.0], [-9.236, 4.354, 0.0], [-2.649, -0.299, 34.676]], "species": ["Mo", "Mo", "Ir", "Ir", "Ir", "Mo", "Mo", "Ir", "Ir", "Mo", "Mo", "Ir", "Ir", "Mo", "Ir", "Mo", "Si", "Si", "C", "C", "Si", "Si", "Si", "C", "Si", "Si", "Si", "C", "C", "C", "Si", "Si", "C", "C", "Si", "C", "Si", "C", "Si", "C", "C", "Si", "C", "C", "Si", "Si", "Si", "Si", "C", "Si", "C", "Si", "C", "Si", "C", "Si", "C", "Si", "C", "Si", "C", "Si", "C", "Si", "C", "Si", "C", "Si", "C", "Si", "C", "Si", "C", "Si", "C", "Si", "C", "Si", "C", "Si", "C", "Si", "C", "Si", "C", "Si", "C", "Si", "C", "Si", "C", "Si", "C", "Si", "C", "Si", "C", "Si", "C", "Si", "C", "Si", "C", "Si", "C", "Si", "C", "Si", "C", "Si", "C", "C", "Si", "Si", "C", "Si", "C", "Si", "C", "Si", "Si", "Si", "C", "C", "Si", "Mo", "Ir", "Ir", "Mo", "Mo", "Ir", "Ir", "Mo", "Mo", "Mo", "Ir", "Ir", "Mo", "Ir", "Ir", "Mo", "Ir", "Ir", "Mo", "Mo", "Mo", "Mo", "Ir", "Ir", "Ir", "Ir", "Mo", "Mo", "Mo", "Mo", "Ir", "Ir"], "cartesian_positions_angstrom": [[-6.506, 7.777, -15.86], [-7.965, 5.584, -15.872], [-3.294, 3.501, -15.883], [-1.794, 5.678, -15.8], [-1.319, 1.574, -15.652], [-4.426, 5.999, -15.502], [-5.9, 3.83, -15.486], [0.152, 3.784, -15.486], [-8.011, 3.767, -13.738], [-3.05, 1.856, -13.763], [0.11, 1.871, -13.495], [-2.733, 6.428, -13.394], [-6.474, 5.977, -13.381], [-1.432, 4.099, -13.362], [-4.181, 4.245, -13.363], [1.653, 4.201, -13.278], [-6.252, 3.953, -12.15], [-4.601, 6.133, -11.925], [-3.02, 3.199, -11.641], [0.047, 3.256, -11.629], [-1.318, 6.256, -11.594], [-1.475, 2.035, -11.563], [-7.462, 6.711, -11.357], [-4.577, 5.5, -10.09], [-3.075, 4.319, -10.073], [3.007, 4.291, -10.031], [0.012, 4.297, -10.026], [-1.529, 5.384, -9.994], [-1.563, 1.072, -9.97], [-7.736, 5.444, -9.969], [-6.152, 4.43, -9.944], [-4.602, 6.552, -8.507], [-3.087, 3.266, -8.505], [-6.135, 3.272, -8.485], [-4.609, 2.166, -8.472], [-6.161, 7.604, -8.46], [-1.549, 2.174, -8.449], [-0.01, 3.254, -8.462], [1.518, 2.166, -8.422], [-4.611, 5.452, -6.963], [-1.541, 5.442, -6.937], [-3.081, 4.356, -6.943], [-1.544, 1.085, -6.923], [-7.698, 5.432, -6.908], [-6.149, 4.361, -6.922], [-0.004, 4.354, -6.922], [-0.002, -0.002, -6.917], [-4.616, 6.531, -5.394], [-6.153, 3.266, -5.395], [-1.539, 6.529, -5.387], [-3.081, 3.268, -5.401], [-7.697, 6.531, -5.375], [-6.158, 7.614, -5.388], [-1.542, 2.178, -5.382], [-0.002, 3.264, -5.39], [-6.157, 4.354, -3.848], [-4.618, 5.442, -3.848], [-3.079, 4.354, -3.848], [-1.539, 5.442, -3.848], [-9.236, 4.354, -3.848], [-7.696, 5.442, -3.848], [0.0, 4.354, -3.848], [-1.539, 1.088, -3.848], [-4.618, 6.531, -2.309], [-6.157, 3.265, -2.309], [-4.618, 2.177, -2.309], [-3.079, 3.265, -2.309], [-7.696, 6.531, -2.309], [-6.157, 7.619, -2.309], [-1.539, 2.177, -2.309], [0.0, 3.265, -2.309], [-6.157, 4.354, -0.77], [-4.618, 5.442, -0.77], [-3.079, 4.354, -0.77], [-1.539, 5.442, -0.77], [-6.157, 8.708, -0.77], [-7.696, 5.442, -0.77], [0.0, 4.354, -0.77], [-1.539, 1.088, -0.77], [-4.618, 6.531, 0.77], [-6.157, 3.265, 0.77], [-4.618, 2.177, 0.77], [-3.079, 3.265, 0.77], [-7.696, 6.531, 0.77], [-6.157, 7.619, 0.77], [-1.539, 2.177, 0.77], [0.0, 3.265, 0.77], [-6.157, 4.354, 2.309], [-4.618, 5.442, 2.309], [-3.079, 4.354, 2.309], [-1.539, 5.442, 2.309], [-9.236, 4.354, 2.309], [-7.696, 5.442, 2.309], [0.0, 4.354, 2.309], [-1.539, 1.088, 2.309], [-4.618, 6.531, 3.848], [-6.157, 3.265, 3.848], [-4.618, 2.177, 3.848], [-3.079, 3.265, 3.848], [-7.696, 6.531, 3.848], [-6.157, 7.619, 3.848], [-1.539, 2.177, 3.848], [0.0, 3.265, 3.848], [-6.153, 4.36, 5.373], [-4.619, 5.458, 5.405], [-3.081, 4.359, 5.376], [-1.544, 5.438, 5.408], [-9.23, 4.366, 5.41], [-7.682, 5.447, 5.377], [-0.007, 4.313, 5.393], [-1.548, 1.062, 5.38], [-3.095, 3.236, 6.881], [-4.615, 6.565, 6.951], [-4.643, 2.187, 6.954], [0.006, 3.166, 6.946], [-7.604, 6.467, 6.968], [-6.175, 3.3, 6.943], [-1.606, 2.07, 6.977], [-6.136, 7.689, 7.005], [0.152, 4.52, 8.258], [-6.379, 4.679, 8.294], [-3.047, 4.212, 8.442], [-4.609, 5.48, 8.492], [-1.55, 5.427, 8.481], [-6.169, 8.437, 8.814], [-2.994, 6.501, 9.848], [-0.308, 1.768, 10.109], [1.166, 3.936, 10.228], [-4.679, 4.24, 10.365], [-2.98, 2.111, 10.409], [-5.824, 6.611, 10.379], [-7.362, 4.412, 10.44], [-1.471, 4.316, 10.518], [1.388, 2.128, 12.21], [2.935, 4.339, 12.233], [-1.758, 6.465, 12.302], [-3.227, 4.238, 12.458], [-4.291, 6.898, 12.557], [-1.202, 2.474, 12.62], [0.292, 4.698, 12.647], [-5.845, 4.709, 12.706], [-6.204, 6.837, 14.444], [-7.769, 4.652, 14.472], [-1.597, 4.646, 14.5], [-3.154, 2.465, 14.458], [-1.1, 0.664, 14.802], [0.456, 2.828, 14.793], [-4.192, 5.034, 14.856], [-5.743, 2.844, 14.83], [0.055, 4.959, 16.595], [-1.503, 2.802, 16.612], [-4.581, 7.194, 16.688], [-6.12, 5.031, 16.649], [-4.076, 3.159, 16.956], [-2.556, 5.348, 16.975], [2.074, 3.182, 17.012], [0.534, 1.016, 16.98]]}, "structure_relaxed_in_r2scan": {"lattice_angstrom": [[3.079, 4.354, 0.0], [-9.236, 4.354, 0.0], [-2.753, -0.259, 34.605]], "species": ["Mo", "Mo", "Ir", "Ir", "Ir", "Mo", "Mo", "Ir", "Ir", "Mo", "Mo", "Ir", "Ir", "Mo", "Ir", "Mo", "Si", "Si", "C", "C", "Si", "Si", "Si", "C", "Si", "Si", "Si", "C", "C", "C", "Si", "Si", "C", "C", "Si", "C", "Si", "C", "Si", "C", "C", "Si", "C", "C", "Si", "Si", "Si", "Si", "C", "Si", "C", "Si", "C", "Si", "C", "Si", "C", "Si", "C", "Si", "C", "Si", "C", "Si", "C", "Si", "C", "Si", "C", "Si", "C", "Si", "C", "Si", "C", "Si", "C", "Si", "C", "Si", "C", "Si", "C", "Si", "C", "Si", "C", "Si", "C", "Si", "C", "Si", "C", "Si", "C", "Si", "C", "Si", "C", "Si", "C", "Si", "C", "Si", "C", "Si", "C", "Si", "C", "Si", "C", "C", "Si", "Si", "C", "Si", "C", "Si", "C", "Si", "Si", "Si", "C", "C", "Si", "Mo", "Ir", "Ir", "Mo", "Mo", "Ir", "Ir", "Mo", "Mo", "Mo", "Ir", "Ir", "Mo", "Ir", "Ir", "Mo", "Ir", "Ir", "Mo", "Mo", "Mo", "Mo", "Ir", "Ir", "Ir", "Ir", "Mo", "Mo", "Mo", "Mo", "Ir", "Ir"], "cartesian_positions_angstrom": [[-6.479, 7.869, -15.875], [-7.944, 5.637, -15.851], [-3.33, 3.507, -15.863], [-1.815, 5.677, -15.838], [-1.294, 1.658, -15.572], [-4.442, 6.006, -15.504], [-5.927, 3.814, -15.476], [0.198, 3.869, -15.496], [-8.011, 3.779, -13.747], [-3.144, 1.74, -13.79], [0.184, 1.923, -13.487], [-2.742, 6.385, -13.371], [-6.447, 5.968, -13.366], [-1.589, 3.963, -13.594], [-4.218, 4.212, -13.345], [1.717, 4.238, -13.271], [-6.285, 3.924, -12.135], [-4.6, 6.12, -11.898], [-3.037, 3.234, -11.66], [0.081, 3.221, -11.633], [-1.324, 6.27, -11.589], [-1.492, 2.029, -11.608], [-7.425, 6.712, -11.327], [-4.578, 5.487, -10.058], [-3.074, 4.323, -10.077], [3.002, 4.3, -10.03], [0.02, 4.297, -10.049], [-1.524, 5.38, -9.997], [-1.567, 1.088, -9.98], [-7.73, 5.448, -9.946], [-6.157, 4.432, -9.93], [-4.596, 6.558, -8.502], [-3.09, 3.268, -8.503], [-6.127, 3.272, -8.467], [-4.606, 2.161, -8.475], [-6.158, 7.603, -8.448], [-1.555, 2.174, -8.46], [-0.014, 3.253, -8.474], [1.516, 2.17, -8.418], [-4.613, 5.448, -6.961], [-1.545, 5.436, -6.934], [-3.084, 4.349, -6.944], [-1.543, 1.082, -6.923], [-7.694, 5.433, -6.901], [-6.148, 4.356, -6.915], [-0.006, 4.351, -6.936], [0.001, -0.003, -6.919], [-4.62, 6.524, -5.399], [-6.159, 3.26, -5.386], [-1.541, 6.527, -5.391], [-3.08, 3.262, -5.395], [-7.695, 6.531, -5.375], [-6.156, 7.617, -5.384], [-1.538, 2.177, -5.388], [0.002, 3.266, -5.392], [-6.157, 4.354, -3.848], [-4.618, 5.442, -3.848], [-3.079, 4.354, -3.848], [-1.539, 5.442, -3.848], [-9.236, 4.354, -3.848], [-7.696, 5.442, -3.848], [0.0, 4.354, -3.848], [-1.539, 1.088, -3.848], [-4.618, 6.531, -2.309], [-6.157, 3.265, -2.309], [-4.618, 2.177, -2.309], [-3.079, 3.265, -2.309], [-7.696, 6.531, -2.309], [-6.157, 7.619, -2.309], [-1.539, 2.177, -2.309], [0.0, 3.265, -2.309], [-6.157, 4.354, -0.77], [-4.618, 5.442, -0.77], [-3.079, 4.354, -0.77], [-1.539, 5.442, -0.77], [-6.157, 8.708, -0.77], [-7.696, 5.442, -0.77], [0.0, 4.354, -0.77], [-1.539, 1.088, -0.77], [-4.618, 6.531, 0.77], [-6.157, 3.265, 0.77], [-4.618, 2.177, 0.77], [-3.079, 3.265, 0.77], [-7.696, 6.531, 0.77], [-6.157, 7.619, 0.77], [-1.539, 2.177, 0.77], [0.0, 3.265, 0.77], [-6.157, 4.354, 2.309], [-4.618, 5.442, 2.309], [-3.079, 4.354, 2.309], [-1.539, 5.442, 2.309], [-9.236, 4.354, 2.309], [-7.696, 5.442, 2.309], [0.0, 4.354, 2.309], [-1.539, 1.088, 2.309], [-4.618, 6.531, 3.848], [-6.157, 3.265, 3.848], [-4.618, 2.177, 3.848], [-3.079, 3.265, 3.848], [-7.696, 6.531, 3.848], [-6.157, 7.619, 3.848], [-1.539, 2.177, 3.848], [0.0, 3.265, 3.848], [-6.171, 4.353, 5.368], [-4.64, 5.456, 5.399], [-3.092, 4.368, 5.388], [-1.545, 5.436, 5.426], [-9.237, 4.374, 5.409], [-7.695, 5.453, 5.357], [-0.006, 4.312, 5.396], [-1.55, 1.067, 5.372], [-3.106, 3.253, 6.891], [-4.631, 6.56, 6.955], [-4.665, 2.209, 6.991], [-0.009, 3.157, 6.953], [-7.612, 6.481, 6.941], [-6.201, 3.299, 6.923], [-1.633, 2.078, 6.971], [-6.144, 7.698, 7.01], [0.164, 4.567, 8.232], [-6.456, 4.675, 8.245], [-3.065, 4.243, 8.454], [-4.635, 5.428, 8.476], [-1.55, 5.494, 8.577], [-6.238, 8.454, 8.809], [-3.349, 6.37, 10.151], [-0.422, 1.839, 10.126], [1.127, 3.974, 10.211], [-4.866, 4.174, 10.292], [-3.036, 2.139, 10.409], [-5.982, 6.6, 10.517], [-7.506, 4.421, 10.36], [-1.478, 4.325, 10.491], [1.263, 2.232, 12.275], [2.834, 4.406, 12.298], [-1.757, 6.554, 12.298], [-3.287, 4.369, 12.314], [-4.329, 6.916, 12.596], [-1.298, 2.52, 12.633], [0.208, 4.749, 12.644], [-5.887, 4.746, 12.654], [-6.293, 6.901, 14.408], [-7.85, 4.731, 14.408], [-1.679, 4.741, 14.474], [-3.22, 2.567, 14.449], [-1.18, 0.708, 14.765], [0.367, 2.881, 14.78], [-4.27, 5.1, 14.816], [-5.799, 2.917, 14.805], [-0.042, 5.055, 16.56], [-1.596, 2.884, 16.572], [-4.669, 7.265, 16.604], [-6.219, 5.111, 16.615], [-4.168, 3.232, 16.926], [-2.638, 5.415, 16.941], [1.979, 3.248, 16.985], [0.449, 1.059, 16.935]]}}, {"contact_face": "(111)", "contact_strains_percent": [3.0, -6.9], "area_angstrom2": 26.8, "formula": "C24Ir12Mo12Si24", "electron_barrier_eV": 0.9, "hole_barrier_eV": 1.32, "interface_energy_J_per_m2": 2.06, "k_mesh": [6, 6, 1], "largest_force_eV_per_angstrom": 0.112, "relaxation_settled": true, "thickest_mixed_layer_angstrom": 0.0, "contact_atoms": 24, "contact_atoms_over_3.6_angstrom_from_the_semiconductors": 16, "structure_from_the_learned_potential": {"lattice_angstrom": [[3.079, 4.354, 0.0], [-3.079, 4.354, 0.0], [1.029, 2.55, 32.062]], "species": ["Ir", "Mo", "Mo", "Ir", "Ir", "Ir", "Mo", "Mo", "Si", "Si", "C", "C", "C", "Si", "Si", "C", "Si", "C", "Si", "C", "Si", "C", "Si", "C", "Si", "C", "Si", "C", "Si", "C", "Si", "C", "Si", "C", "Si", "C", "Si", "C", "Si", "C", "Si", "C", "Si", "C", "Si", "C", "Si", "C", "Si", "C", "Si", "C", "C", "C", "Si", "Si", "Mo", "Mo", "Ir", "Ir", "Ir", "Mo", "Ir", "Mo", "Ir", "Mo", "Mo", "Ir", "Ir", "Mo", "Mo", "Ir"], "cartesian_positions_angstrom": [[-1.216, 3.97, -12.939], [0.366, 6.128, -12.887], [-0.146, 1.433, -12.707], [1.47, 3.568, -12.564], [-1.366, 5.682, -10.78], [1.383, 5.414, -10.57], [0.213, 7.866, -10.496], [-0.162, 3.268, -10.435], [-1.503, 6.526, -8.52], [1.498, 6.514, -8.432], [0.006, 7.644, -8.417], [-0.007, 3.226, -8.394], [-1.532, 5.436, -6.951], [0.003, 0.012, -6.94], [-0.005, 4.341, -6.935], [1.53, 5.415, -6.906], [-1.536, 6.534, -5.398], [0.001, 7.625, -5.388], [-1.543, 2.18, -5.381], [-0.002, 3.262, -5.382], [-3.079, 4.354, -3.848], [-1.539, 5.442, -3.848], [0.0, 4.354, -3.848], [1.539, 5.442, -3.848], [-1.539, 6.531, -2.309], [0.0, 7.619, -2.309], [-1.539, 2.177, -2.309], [0.0, 3.265, -2.309], [-3.079, 4.354, -0.77], [-1.539, 5.442, -0.77], [0.0, 4.354, -0.77], [1.539, 5.442, -0.77], [-1.539, 6.531, 0.77], [0.0, 7.619, 0.77], [-1.539, 2.177, 0.77], [0.0, 3.265, 0.77], [-3.079, 4.354, 2.309], [-1.539, 5.442, 2.309], [0.0, 4.354, 2.309], [1.539, 5.442, 2.309], [-1.539, 6.531, 3.848], [0.0, 7.619, 3.848], [-1.539, 2.177, 3.848], [0.0, 3.265, 3.848], [-3.075, 4.36, 5.384], [-1.536, 5.445, 5.38], [-0.002, 4.352, 5.398], [1.537, 5.44, 5.387], [1.55, 2.186, 6.923], [0.006, 7.615, 6.921], [-1.549, 2.164, 6.942], [-0.005, 3.235, 6.94], [-1.518, 5.44, 8.385], [1.528, 5.405, 8.419], [0.023, 0.024, 8.448], [-0.024, 4.291, 8.525], [-1.348, 5.946, 10.387], [1.416, 5.648, 10.463], [0.186, 7.947, 10.663], [-0.168, 3.456, 10.809], [0.126, 1.252, 12.568], [1.709, 3.447, 12.777], [-0.298, 5.228, 12.923], [-1.834, 3.028, 13.03], [0.041, 3.017, 14.836], [1.618, 5.161, 14.842], [-1.981, 4.818, 15.046], [-0.392, 6.962, 15.152], [-0.082, 4.772, 16.953], [-1.566, 2.565, 17.039], [0.988, 2.23, 17.252], [2.593, 4.372, 17.285]]}, "structure_relaxed_in_r2scan": {"lattice_angstrom": [[3.079, 4.354, 0.0], [-3.079, 4.354, 0.0], [1.027, 2.607, 32.028]], "species": ["Ir", "Mo", "Mo", "Ir", "Ir", "Ir", "Mo", "Mo", "Si", "Si", "C", "C", "C", "Si", "Si", "C", "Si", "C", "Si", "C", "Si", "C", "Si", "C", "Si", "C", "Si", "C", "Si", "C", "Si", "C", "Si", "C", "Si", "C", "Si", "C", "Si", "C", "Si", "C", "Si", "C", "Si", "C", "Si", "C", "Si", "C", "Si", "C", "C", "C", "Si", "Si", "Mo", "Mo", "Ir", "Ir", "Ir", "Mo", "Ir", "Mo", "Ir", "Mo", "Mo", "Ir", "Ir", "Mo", "Mo", "Ir"], "cartesian_positions_angstrom": [[-1.246, 3.899, -12.938], [0.362, 6.043, -12.777], [-0.178, 1.387, -12.718], [1.475, 3.493, -12.564], [-1.442, 5.703, -10.777], [1.458, 5.32, -10.528], [0.265, 7.801, -10.5], [-0.178, 3.35, -10.378], [-1.51, 6.536, -8.502], [1.513, 6.504, -8.415], [0.013, 7.607, -8.41], [-0.008, 3.225, -8.37], [-1.536, 5.433, -6.949], [0.01, -0.001, -6.94], [-0.007, 4.348, -6.916], [1.538, 5.405, -6.902], [-1.538, 6.535, -5.4], [0.003, 7.62, -5.387], [-1.541, 2.178, -5.382], [-0.003, 3.263, -5.378], [-3.079, 4.354, -3.848], [-1.539, 5.442, -3.848], [0.0, 4.354, -3.848], [1.539, 5.442, -3.848], [-1.539, 6.531, -2.309], [0.0, 7.619, -2.309], [-1.539, 2.177, -2.309], [0.0, 3.265, -2.309], [-3.079, 4.354, -0.77], [-1.539, 5.442, -0.77], [0.0, 4.354, -0.77], [1.539, 5.442, -0.77], [-1.539, 6.531, 0.77], [0.0, 7.619, 0.77], [-1.539, 2.177, 0.77], [0.0, 3.265, 0.77], [-3.079, 4.354, 2.309], [-1.539, 5.442, 2.309], [0.0, 4.354, 2.309], [1.539, 5.442, 2.309], [-1.539, 6.531, 3.848], [0.0, 7.619, 3.848], [-1.539, 2.177, 3.848], [0.0, 3.265, 3.848], [-3.077, 4.362, 5.384], [-1.536, 5.444, 5.38], [-0.002, 4.352, 5.398], [1.535, 5.442, 5.386], [1.555, 2.183, 6.919], [0.002, 7.617, 6.916], [-1.555, 2.172, 6.933], [-0.003, 3.226, 6.938], [-1.519, 5.42, 8.372], [1.518, 5.407, 8.403], [0.009, 0.031, 8.433], [-0.012, 4.29, 8.499], [-1.32, 5.84, 10.366], [1.346, 5.733, 10.417], [0.095, 7.957, 10.659], [-0.119, 3.418, 10.815], [0.1, 1.237, 12.575], [1.716, 3.39, 12.806], [-0.275, 5.192, 12.985], [-1.843, 3.064, 12.974], [0.015, 2.973, 14.806], [1.623, 5.124, 14.897], [-1.992, 4.794, 15.01], [-0.396, 6.944, 15.146], [-0.105, 4.752, 16.955], [-1.562, 2.527, 17.054], [0.972, 2.226, 17.218], [2.6, 4.351, 17.295]]}}], "notes_on_the_results": {"notes": ["the search could add or remove atoms at the chemical potentials given, as if from a reservoir, and the interface energy includes what that gained; had the two crystals been their only source, with pure elements left over, the same cells would give 2.51 J/m², or less if those elements reacted in turn"]}, "run_times": ["structure search with the learned potential PET-MAD, 7 runs (72 to 217 atoms): 400 to 1,233 s each on 16 vCPUs (AMD EPYC).", "r²SCAN relaxation in our DFT code, 4 runs (72 to 188 atoms): 203 to 464 s each on 16 vCPUs (AMD EPYC).", "r²SCAN single point in our DFT code (179 atoms): 2,077 s on 16 vCPUs (Intel Xeon).", "r²SCAN single point in our DFT code, 3 runs (72 to 188 atoms): 48 to 711 s each on 16 vCPUs (AMD EPYC, Intel Xeon)."]}